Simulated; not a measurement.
{"series": "recombinative desorption, as the site changes (reaction: H* + H* → H₂(g); crystal: Si; face: (001)-2×1; cover of the other sites: none; top layers: with its top three layers of Ge)", "what_changes": "the site", "about": "These values are gathered from the members' own records, and the series may have further members that aren't given here. A pair of members is compared in the methods that have both. The methods disagree on it if two put it in opposite orders, each by more than any stated margin, and it's otherwise too close to tell if one is within that margin. Signs are counted likewise. A percentage is null where the mean size is within the margin. Agreement between methods doesn't show that they're right.", "quantities": [{"quantity": "the barrier from the lowest earlier minimum on the surface to the saddle, in eV", "methods_and_checks": ["Plane-wave PAW DFT on slabs in the DFT code, with no zero-point terms. A learned potential proposed the structures, r²SCAN+rVV10 converged them, and any other method is a single point on those. This sort of step missed our check against measurements. Against 6 measured barriers to the desorption of H₂ from Si, Ge and diamond, and of HCl and HBr from Ge, with zero-point terms added and the lowest of our mechanisms for each, r²SCAN+rVV10 was off by 0.33 eV on average (15% of their mean size), and too high in 4. On the same structures the error was 0.34 eV (15%) in HSE06-D3(BJ), 0.43 eV (19%) in rev-vdW-DF2, 0.49 eV (21%) in RPBE. Of 8 differences over 0.3 eV between those cases, r²SCAN+rVV10 had the right sign in 8, and was off by 0.63 eV (39%) on average. Most of the references rest on desorption peaks with an assumed prefactor, and are uncertain by about 15%. The largest misses, on diamond, are each for one mechanism. RPBE has no dispersion term, so can put a state that dispersion binds, as it does a large adsorbed molecule, far too high. The methods' agreement is therefore also counted without it."], "members": [{"member": "at neighbouring atoms of two dimers in one row (Ge–H and Ge–H)", "note": "Its own record lists a doubt. The program warned of one of its states in HSE06-D3(BJ).", "r²SCAN+rVV10": 1.86, "HSE06-D3(BJ)": 2.04, "rev-vdW-DF2": 1.16, "RPBE": 1.11}, {"member": "at the two atoms of one dimer (Ge–H and Ge–H)", "note": "Its own record lists a doubt.", "r²SCAN+rVV10": 1.98, "HSE06-D3(BJ)": 1.97, "rev-vdW-DF2": 1.7, "RPBE": 1.73}], "agreement": {"margin": 0.03, "all methods but RPBE": {"on_each_member's_sign": {"agree": 2, "disagree": 0}, "on_each_pair's_order": {"agree": 0, "disagree": 1}}, "all methods": {"on_each_member's_sign": {"agree": 2, "disagree": 0}, "on_each_pair's_order": {"agree": 0, "disagree": 1}}, "HSE06-D3(BJ) against r²SCAN+rVV10": {"on_each_member's_sign": {"agree": 2, "disagree": 0}, "on_each_pair's_order": {"agree": 0, "disagree": 1}, "mean_difference": 0.085, "mean_absolute_difference_as_percent_of_the_mean_size": 4.9, "mean_absolute_difference_in_changes_between_members_as_percent_of_their_mean_size": 158.3}, "rev-vdW-DF2 against r²SCAN+rVV10": {"on_each_member's_sign": {"agree": 2, "disagree": 0}, "on_each_pair's_order": {"agree": 1, "disagree": 0}, "mean_difference": -0.49, "mean_absolute_difference_as_percent_of_the_mean_size": 25.5, "mean_absolute_difference_in_changes_between_members_as_percent_of_their_mean_size": 350.0}, "RPBE against r²SCAN+rVV10": {"on_each_member's_sign": {"agree": 2, "disagree": 0}, "on_each_pair's_order": {"agree": 1, "disagree": 0}, "mean_difference": -0.5, "mean_absolute_difference_as_percent_of_the_mean_size": 26.0, "mean_absolute_difference_in_changes_between_members_as_percent_of_their_mean_size": 416.7}}}, {"quantity": "the largest rise on the whole way from the reactants to the products, any desorption included, in eV", "methods_and_checks": ["Plane-wave PAW DFT on slabs in the DFT code, with no zero-point terms. A learned potential proposed the structures, r²SCAN+rVV10 converged them, and any other method is a single point on those. This sort of step missed our check against measurements. Against 6 measured barriers to the desorption of H₂ from Si, Ge and diamond, and of HCl and HBr from Ge, with zero-point terms added and the lowest of our mechanisms for each, r²SCAN+rVV10 was off by 0.33 eV on average (15% of their mean size), and too high in 4. On the same structures the error was 0.34 eV (15%) in HSE06-D3(BJ), 0.43 eV (19%) in rev-vdW-DF2, 0.49 eV (21%) in RPBE. Of 8 differences over 0.3 eV between those cases, r²SCAN+rVV10 had the right sign in 8, and was off by 0.63 eV (39%) on average. Most of the references rest on desorption peaks with an assumed prefactor, and are uncertain by about 15%. The largest misses, on diamond, are each for one mechanism. RPBE has no dispersion term, so can put a state that dispersion binds, as it does a large adsorbed molecule, far too high. The methods' agreement is therefore also counted without it."], "members": [{"member": "at neighbouring atoms of two dimers in one row (Ge–H and Ge–H)", "note": "Its own record lists a doubt. The program warned of one of its states in HSE06-D3(BJ).", "r²SCAN+rVV10": 1.86, "HSE06-D3(BJ)": 2.04, "rev-vdW-DF2": 1.16, "RPBE": 1.11}, {"member": "at the two atoms of one dimer (Ge–H and Ge–H)", "note": "Its own record lists a doubt.", "r²SCAN+rVV10": 1.98, "HSE06-D3(BJ)": 1.97, "rev-vdW-DF2": 1.7, "RPBE": 1.73}], "agreement": {"margin": 0.03, "all methods but RPBE": {"on_each_member's_sign": {"agree": 2, "disagree": 0}, "on_each_pair's_order": {"agree": 0, "disagree": 1}}, "all methods": {"on_each_member's_sign": {"agree": 2, "disagree": 0}, "on_each_pair's_order": {"agree": 0, "disagree": 1}}, "HSE06-D3(BJ) against r²SCAN+rVV10": {"on_each_member's_sign": {"agree": 2, "disagree": 0}, "on_each_pair's_order": {"agree": 0, "disagree": 1}, "mean_difference": 0.085, "mean_absolute_difference_as_percent_of_the_mean_size": 4.9, "mean_absolute_difference_in_changes_between_members_as_percent_of_their_mean_size": 158.3}, "rev-vdW-DF2 against r²SCAN+rVV10": {"on_each_member's_sign": {"agree": 2, "disagree": 0}, "on_each_pair's_order": {"agree": 1, "disagree": 0}, "mean_difference": -0.49, "mean_absolute_difference_as_percent_of_the_mean_size": 25.5, "mean_absolute_difference_in_changes_between_members_as_percent_of_their_mean_size": 350.0}, "RPBE against r²SCAN+rVV10": {"on_each_member's_sign": {"agree": 2, "disagree": 0}, "on_each_pair's_order": {"agree": 1, "disagree": 0}, "mean_difference": -0.5, "mean_absolute_difference_as_percent_of_the_mean_size": 26.0, "mean_absolute_difference_in_changes_between_members_as_percent_of_their_mean_size": 416.7}}}, {"quantity": "the reaction energy, in eV", "methods_and_checks": ["Plane-wave PAW DFT on slabs in the DFT code, with no zero-point terms. A learned potential proposed the structures, r²SCAN+rVV10 converged them, and any other method is a single point on those. This sort of step missed our check against measurements. Against 6 measured barriers to the desorption of H₂ from Si, Ge and diamond, and of HCl and HBr from Ge, with zero-point terms added and the lowest of our mechanisms for each, r²SCAN+rVV10 was off by 0.33 eV on average (15% of their mean size), and too high in 4. On the same structures the error was 0.34 eV (15%) in HSE06-D3(BJ), 0.43 eV (19%) in rev-vdW-DF2, 0.49 eV (21%) in RPBE. Of 8 differences over 0.3 eV between those cases, r²SCAN+rVV10 had the right sign in 8, and was off by 0.63 eV (39%) on average. Most of the references rest on desorption peaks with an assumed prefactor, and are uncertain by about 15%. The largest misses, on diamond, are each for one mechanism. RPBE has no dispersion term, so can put a state that dispersion binds, as it does a large adsorbed molecule, far too high. The methods' agreement is therefore also counted without it."], "members": [{"member": "at neighbouring atoms of two dimers in one row (Ge–H and Ge–H)", "note": "Its own record lists a doubt.", "r²SCAN+rVV10": 0.95, "HSE06-D3(BJ)": 0.91, "rev-vdW-DF2": 0.58, "RPBE": 0.41}, {"member": "at the two atoms of one dimer (Ge–H and Ge–H)", "note": "Its own record lists a doubt.", "r²SCAN+rVV10": 1.2, "HSE06-D3(BJ)": 1.17, "rev-vdW-DF2": 0.79, "RPBE": 0.64}], "agreement": {"margin": 0.03, "all methods but RPBE": {"on_each_member's_sign": {"agree": 2, "disagree": 0}, "on_each_pair's_order": {"agree": 1, "disagree": 0}}, "all methods": {"on_each_member's_sign": {"agree": 2, "disagree": 0}, "on_each_pair's_order": {"agree": 1, "disagree": 0}}, "HSE06-D3(BJ) against r²SCAN+rVV10": {"on_each_member's_sign": {"agree": 2, "disagree": 0}, "on_each_pair's_order": {"agree": 1, "disagree": 0}, "mean_difference": -0.035, "mean_absolute_difference_as_percent_of_the_mean_size": 3.3, "mean_absolute_difference_in_changes_between_members_as_percent_of_their_mean_size": 4.0}, "rev-vdW-DF2 against r²SCAN+rVV10": {"on_each_member's_sign": {"agree": 2, "disagree": 0}, "on_each_pair's_order": {"agree": 1, "disagree": 0}, "mean_difference": -0.39, "mean_absolute_difference_as_percent_of_the_mean_size": 36.3, "mean_absolute_difference_in_changes_between_members_as_percent_of_their_mean_size": 16.0}, "RPBE against r²SCAN+rVV10": {"on_each_member's_sign": {"agree": 2, "disagree": 0}, "on_each_pair's_order": {"agree": 1, "disagree": 0}, "mean_difference": -0.55, "mean_absolute_difference_as_percent_of_the_mean_size": 51.2, "mean_absolute_difference_in_changes_between_members_as_percent_of_their_mean_size": 8.0}}}]}